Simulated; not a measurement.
{"formula": "BaZn2F6", "space_group": "C2/m", "property": "electric field gradients and quadrupole couplings", "method": {"name": "r²SCAN", "program": "dft", "known_error": "In our tests on 74 crystals, 83 quadrupole couplings of various elements lay typically 10% from the measured ones, and within 25% four times in five, though small ones can be far off."}, "notes": ["The gradients are for atoms at rest. Vzz is the tensor's principal value of largest size. A coupling is the size of eQVzz/h, for the isotope's tabulated quadrupole moment Q (Stone, IAEA, INDC(NDS)-0833, 2021). A site's number counts its element's sites in the structure's order.", "The remaining notes are on the crystal's structure and ground state.", "The gap of a halide in r²SCAN is typically 25 to 35% too narrow, by our tests."], "caution": "The crystal's structure or ground state is in some doubt; see the notes after the results.", "values": {"sites": {"Ba": {"Vzz_1e21_V_per_m2": 10.6, "asymmetry": 0.37, "isotope": "137Ba", "quadrupole_coupling_size_MHz": 60.5, "highest_NQR_line_MHz": 31.0}, "Zn": {"Vzz_1e21_V_per_m2": 3.96, "asymmetry": 0.72, "Vzz_axis": "along b (towards a neighbouring F)", "isotope": "67Zn", "quadrupole_coupling_size_MHz": 11.7, "highest_NQR_line_MHz": 3.24}, "F1": {"Vzz_1e21_V_per_m2": -5.23, "asymmetry": 0.65}, "F2": {"Vzz_1e21_V_per_m2": -6.35, "asymmetry": 0.63}, "F3": {"Vzz_1e21_V_per_m2": 5.97, "asymmetry": 0.03}}}, "structure": {"cell": {"a": 10.124, "b": 4.143, "c": 7.699, "beta": 117.62}, "sites": [["Ba", "2a", 0, 0, 0], ["Zn", "4i", 0.1722, 0, 0.5839], ["F", "4i", 0.0152, 0, 0.6737], ["F", "4i", 0.2901, 0, 0.4247], ["F", "4i", 0.3289, 0, 0.8571]], "relaxed_in": "r²SCAN", "starting_structure": "a calculated one from the Alexandria database"}, "ground_state": {"method": "r²SCAN", "program": "dft", "energy_above_hull_meV_per_atom": 52, "magnetic_order": "none"}, "notes_on_the_results": {"notes": ["The remaining notes are on the crystal's structure and ground state.", "Another structure of this formula, one from Alexandria in space group P-31m, lies 28 meV per atom below the crystal."]}, "run_times": {"this_property": ["r²SCAN single point with electric field gradients (9 atoms, 288 k-points): 15 s on 4 vCPUs (AMD EPYC)."]}}